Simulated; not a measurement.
{"subject": "Diffusion of one N adatom on Ir(111)", "series": ["Adatoms on Ir(111), in which the adatom changes", "N adatoms on metals' close-packed faces, in which the substrate's metal changes"], "substrate": "The cell has Ir₆₄ and one adatom, in 10.84 × 10.84 Å at 60°, and is 22.1 Å high. It was cut from the fcc crystal (a = 3.834 Å in r²SCAN+rVV10), with close-packed rows along x, and its lowest 32 atoms are held. The clean slab was relaxed in each semilocal method, also from one random shake, which found nothing lower by over 0.02 eV. No other reconstruction was tried, whatever the real face does.", "method": {"r²SCAN+rVV10": "Plane-wave PAW in the DFT code, with a cutoff of 570 eV (the middle of a smooth one), 3 × 3 k-points centred on Γ, Gaussian smearing of 0.15 eV extrapolated to zero, and a dipole correction. Sites and saddles were run without spin, unless a test of each found a lower magnetic state. Each site and saddle is converged to 0.03 eV/Å on DFT's own forces, and each saddle's DFT curvature along its path is negative or nearly zero, unless a doubt says otherwise. Forces had an SCF tolerance of 1e-6 eV an atom, which is looser than the default. Each energy had the default, and the program's search for lower electronic states.", "PBEsol": "Converged in the same way at its own lattice constant (-0.1%), with a cutoff of 510 eV. Its points began at r²SCAN+rVV10's, and it had no search of its own for other sites or paths.", "RPBE": "Converged in the same way at its own lattice constant (+1.4%), with a cutoff of 510 eV. Its points began at r²SCAN+rVV10's, and it had no search of its own for other sites or paths.", "search": "The learned potential PET-MAD-S v1.6.0, corrected to this case's 12 r²SCAN+rVV10 points, proposed the structures. From 6 unlike places it found 3 sites and traced 2 paths between sites. Exchange with the surface's atoms isn't covered. Every energy here is DFT's, but which sites a saddle joins, and the stability of each point in other directions, rest on that corrected potential.", "left_out": "The energies have no zero-point or thermal part, and no spin–orbit coupling. The cell is neutral, and the surface has no defects but those named."}, "known_errors": ["Against 87 measured barriers on flat faces, mostly of metals, r²SCAN+rVV10's median error is 26% (0.08 eV), more often too high than too low, which misses our mark of 20%. Between cases that share an adatom or a substrate and differ by over 0.1 eV, it has the right order in 169 of 186 pairs, with a mean error of 47% of the mean difference. The measurements have errors too, and those of different laboratories sometimes differ severalfold. On the 67 that all three have, the median errors are 25% in r²SCAN+rVV10, 26% in PBEsol and 19% in RPBE.", "Against 26 measured adsorption energies of metal atoms, nearly all on metals, r²SCAN+rVV10's median error is 26% (0.53 eV; always guessing the measured median gives 15%), and it binds too strongly in 21. That misses our mark of 10%.", "A harder search from other starts, begun on another potential, was made for 24 random cases of this sort. It changed none of 31 barriers by over 0.03 eV, and 2 more had a value in only one of the searches. Rearranged structures are only met by chance, and it met one over 0.1 eV below the usual search's lowest in 1 of those cases. In one its lowest site was 1.6 eV (20%) higher.", "In 15 random cases on flat metals, two more layers with a finer k-mesh and more vacuum changed barriers by a mean of 0.01 eV (2% of their mean size) and at most 0.03 eV, and adsorption energies by a mean of 0.04 eV (1% or less of their mean size) and at most 0.14 eV. In 1 case the larger cell gave no barrier. In one more the two cells' lowest sites were unlike structures, 2.8 eV apart.", "In 11 random cases on flat metals, a wider cell changed barriers by a mean of 0.01 eV (3% of their mean size) and at most 0.07 eV, and adsorption energies by a mean of 0.04 eV (1% of their mean size) and at most 0.11 eV. In one more the two cells' lowest sites were unlike structures, 1.1 eV apart."], "meanings": "An adsorption energy is from the clean slab and the free atom, and is negative where the atom binds. A barrier for hopping is the highest saddle on the lowest route that was found from the adatom's lowest site to a copy of it, less that site's energy. A structure counts as rearranged, and not as a site, if an atom of the slab has left its place, or if the adatom lies over 2 Å below where it would touch the slab from above (by covalent radii).", "energies_eV": {"barrier for hopping, in the easiest direction": {"r²SCAN+rVV10": 0.734, "PBEsol": 0.745, "RPBE": 0.638}, "adsorption energy": {"r²SCAN+rVV10": -5.035, "PBEsol": -5.782, "RPBE": -4.882}}, "agreement_between_methods": ["The barrier for hopping spans 0.107 eV among these 3 methods, or 15% of their mean size.", "The adsorption energy spans 0.900 eV among these 3 methods, or 17% of their mean size.", "They agree on the sign of each energy that more than one of them gives."], "rates_per_second": {"about": "At 25, 100, 250 and 400 °C, for crossing one copy of that saddle from the site that its barrier counts from, by transition-state theory with no tunnelling or recrossing. Every method takes r²SCAN+rVV10's prefactors, which treat the adatom alone, on a held slab, as a quantum harmonic oscillator. The prefactors haven't been checked against measurements, and an error of 0.1 eV in a barrier changes a rate 49-fold at 25 °C and 5.6-fold at 400 °C.", "hopping, in the easiest direction": {"prefactor": "1.2e13, 1.2e13, 1.2e13, 1.1e13 (from vibrations of 14.1, 14.1 and 16.5 THz at the site, and 15.3 and 19.0 THz across the saddle)", "r²SCAN+rVV10": "4.8e0, 1.5e3, 9.8e5, 3.7e7", "PBEsol": "3.1e0, 1.0e3, 7.7e5, 3.0e7", "RPBE": "2.0e2, 2.9e4, 8.3e6, 1.9e8", "fastest_over_slowest": "64, 28, 11, 6.3"}}, "routes_in_r²SCAN+rVV10": {"barrier for hopping, in the easiest direction": "Routes of this height span the whole plane. On the corrected potential one of them has 2 moves, of 1.6 and 1.6 Å, and advances by (-2.7, 0.0) Å."}, "sites_and_saddles_in_r²SCAN+rVV10": {"lowest site": {"place": "an hcp hollow (above an atom of the second layer)", "nearest_neighbours_A": "3 Ir at 1.94", "height_over_the_clean_slab's_outermost_atom_A": 1.13, "most_displaced_atom_of_the_slab": "Ir, by 0.10 Å", "adatom's_Bader_charge_e": -0.79, "adatom's_Hirshfeld_moment_muB": 0.0, "change_in_the_work_function_eV": 0.04, "atoms_around_the_adatom_A": "N 0.00 0.00 0.00; Ir -1.41 0.82 -1.05; Ir 0.00 -1.63 -1.05; Ir 1.41 0.82 -1.05; Ir 0.00 0.00 -3.33; Ir -2.76 -1.59 -1.13; Ir 0.00 3.19 -1.13; Ir 2.76 -1.59 -1.13"}, "saddle of the hop": {"energy_over_the_lowest_site_eV": 0.734, "place": "a bridge", "nearest_neighbours_A": "2 Ir at 1.86", "height_over_the_clean_slab's_outermost_atom_A": 1.35, "most_displaced_atom_of_the_slab": "Ir, by 0.14 Å", "adatom's_Bader_charge_e": -0.69, "adatom's_Hirshfeld_moment_muB": 0.0, "change_in_the_work_function_eV": 0.07, "adatom's_rough_share_of_the_motion_along_the_path": 0.89, "atoms_around_the_adatom_A": "N 0.00 0.00 0.00; Ir -0.67 -1.23 -1.22; Ir 0.73 1.20 -1.22; Ir -2.09 1.20 -1.34; Ir 2.10 -1.21 -1.34; Ir -0.69 0.40 -3.54; Ir -0.68 3.54 -1.36; Ir -3.40 -1.18 -1.36; Ir 3.43 1.19 -1.35; Ir 0.69 -3.56 -1.35; Ir 2.02 0.40 -3.51; Ir 0.66 -1.94 -3.51"}, "other site 1": {"energy_over_the_lowest_site_eV": 0.093, "place": "an fcc hollow (above no atom of the second layer)", "nearest_neighbours_A": "3 Ir at 1.95", "height_over_the_clean_slab's_outermost_atom_A": 1.22, "most_displaced_atom_of_the_slab": "Ir, by 0.12 Å", "adatom's_Bader_charge_e": -0.79, "adatom's_Hirshfeld_moment_muB": 0.0, "change_in_the_work_function_eV": 0.08, "atoms_around_the_adatom_A": "N 0.00 0.00 0.00; Ir 0.00 1.61 -1.11; Ir -1.39 -0.80 -1.11; Ir 1.39 -0.80 -1.11; Ir -2.77 1.60 -1.22; Ir 2.77 1.60 -1.22; Ir 0.00 -3.19 -1.22; Ir 0.00 -1.56 -3.39; Ir -1.35 0.78 -3.39; Ir 1.35 0.78 -3.39"}}, "clean_surface": {"work_function_eV": {"r²SCAN+rVV10": 5.57, "PBEsol": 5.57, "RPBE": 5.31}, "top_layer's_d_band_centre_from_the_Fermi_level_eV": {"r²SCAN+rVV10": {"Ir": -2.32}}}, "free_atom": {"moment_muB": {"r²SCAN+rVV10": 3.0, "PBEsol": 3.0, "RPBE": 3.0}}, "run_times": ["r²SCAN+rVV10 relaxation of a bulk metal in the DFT code (1 atoms): 12 s on 8 vCPUs (AMD EPYC).", "r²SCAN+rVV10 relaxation of a clean slab (64 atoms): 551 s on 16 vCPUs (AMD EPYC).", "search for sites and paths on the learned potential PET-MAD-S v1.6.0 (65 atoms): 97 s on 8 vCPUs (AMD EPYC).", "r²SCAN+rVV10 single points that steer the search in the DFT code (65 atoms): 597 s on 16 vCPUs (Intel Xeon Platinum 8488C).", "search for sites and paths on the learned potential PET-MAD-S v1.6.0, corrected to the DFT points so far, 2 runs (65 atoms): 161 to 255 s each on 8 vCPUs (AMD EPYC).", "r²SCAN+rVV10 points that settle a minimum, and its search for lower states, in the DFT code, 2 runs (65 atoms): 661 to 1,445 s each on 16 vCPUs (AMD EPYC, Intel Xeon).", "r²SCAN+rVV10 points that settle a saddle, and its search for lower states, in the DFT code (65 atoms): 713 s on 16 vCPUs (AMD EPYC).", "r²SCAN+rVV10 single point of a clean slab, with the search for lower states, in the DFT code (64 atoms): 474 s on 16 vCPUs (AMD EPYC).", "r²SCAN+rVV10 states of a free atom in the DFT code (1 atoms): 46 s on 8 vCPUs (AMD EPYC).", "r²SCAN+rVV10 single points for the adatom's vibrations in the DFT code, 2 runs (65 atoms): 412 to 661 s each on 16 vCPUs (AMD EPYC, AMD EPYC 9755).", "PBEsol relaxation of a bulk metal in the DFT code (1 atoms): 8 s on 8 vCPUs (AMD EPYC).", "PBEsol relaxation of a clean slab, 2 runs (64 atoms): 17 to 185 s each on 16 vCPUs (AMD EPYC).", "PBEsol single point of a clean slab, with the search for lower states, in the DFT code (64 atoms): 302 s on 16 vCPUs (AMD EPYC).", "PBEsol states of a free atom in the DFT code (1 atoms): 15 s on 8 vCPUs (AMD EPYC).", "PBEsol points that settle a minimum, and its search for lower states, in the DFT code, 2 runs (65 atoms): 374 to 424 s each on 16 vCPUs (AMD EPYC 9755, Intel Xeon 6975P-C).", "PBEsol points that settle a saddle, and its search for lower states, in the DFT code (65 atoms): 553 s on 16 vCPUs (AMD EPYC 9755).", "RPBE relaxation of a bulk metal in the DFT code (1 atoms): 9 s on 8 vCPUs (AMD EPYC).", "RPBE relaxation of a clean slab, 2 runs (64 atoms): 16 to 190 s each on 16 vCPUs (AMD EPYC).", "RPBE single point of a clean slab, with the search for lower states, in the DFT code (64 atoms): 960 s on 16 vCPUs (Intel Xeon).", "RPBE states of a free atom in the DFT code (1 atoms): 16 s on 8 vCPUs (AMD EPYC).", "RPBE points that settle a minimum, and its search for lower states, in the DFT code, 2 runs (65 atoms): 449 to 863 s each on 16 vCPUs (AMD EPYC 9755, Intel Xeon).", "RPBE points that settle a saddle, and its search for lower states, in the DFT code (65 atoms): 516 s on 16 vCPUs (AMD EPYC 9755)."]}